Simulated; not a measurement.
{"formula": "ScMnZn4", "space_group": "F-43m", "property": "electric field gradients and quadrupole couplings", "method": {"name": "r²SCAN", "program": "dft", "known_error": "In our tests on 74 crystals, none a known magnet or with a U, 83 quadrupole couplings lay typically 10% from the measured ones, but small ones can be far off, and in four salts with nearly degenerate d orbitals Fe's Mössbauer splittings were mostly 1.6 to 3 times too large."}, "notes": ["The gradients are for atoms at rest. Vzz is the tensor's principal value of largest size. A coupling is the size of eQVzz/h, for the isotope's tabulated quadrupole moment Q (Stone, IAEA, INDC(NDS)-0833, 2021).", "The remaining notes are on the crystal's structure and ground state.", "r²SCAN can give a metal moments that are too large, or that the real one lacks, and can choose the wrong order."], "caution": "Some of these results are doubtful; see the notes after them.", "values": {"sites": {"Sc": {"Vzz_1e21_V_per_m2": -0.51, "asymmetry": 0.0, "isotope": "45Sc", "quadrupole_coupling_size_MHz": 2.71, "highest_NQR_line_MHz": 0.58}, "Mn": {"Vzz_1e21_V_per_m2": -0.29, "asymmetry": 0.0, "isotope": "55Mn", "quadrupole_coupling_size_MHz": 2.33, "highest_NQR_line_MHz": 0.7}, "Zn": {"Vzz_1e21_V_per_m2": 0.19, "asymmetry": 0.34, "isotope": "67Zn", "quadrupole_coupling_size_MHz": 0.558, "highest_NQR_line_MHz": 0.164}}}, "structure": {"cell": {"a": 7.168}, "sites": [["Sc", "4a", 0, 0, 0], ["Mn", "4c", 0.25, 0.25, 0.25], ["Zn", "16e", 0.6249, 0.6249, 0.6249]], "relaxed_in": "r²SCAN", "starting_structure": "a calculated one from the Alexandria database"}, "ground_state": {"method": "r²SCAN", "program": "dft", "energy_above_hull_meV_per_atom": 24, "magnetic_order": "antiferromagnetic"}, "notes_on_the_results": {"notes": ["At Zn, a coarser mesh of k-points changes the gradient by 14%.", "At Sc and Mn, a coarser mesh of k-points may change the gradient by up to a quarter, or by 0.04 × 10²¹ V/m² where it is small.", "The gradients are those of the magnetic state, whose order, uneven filling of the orbitals or slight distortion can give a site a gradient or an asymmetry that the structure's symmetry forbids. Where it makes a site's atoms differ, the largest is given. Vzz runs from +0.164 to +0.189 at Zn. An NQR line leaves out the hyperfine field of that order, which would split it.", "The remaining notes are on the crystal's structure and ground state.", "In its magnetic order, a distortion strains the crystal by up to 0.5% and shifts atoms by up to 0.03 Å, which is averaged out in the structure that is given."]}, "run_times": {"this_property": ["r²SCAN single point with electric field gradients, 2 runs (12 atoms, spin-polarised): 31 s (500 k-points) and 40 s (1,323 k-points) on 16 vCPUs."]}}